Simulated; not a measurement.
{"property": "core-level binding energies and their shifts (XPS)", "surface": "bare rutile TiO₂(110)", "species": "MoF6 (molybdenum hexafluoride), after a reaction on the surface. It is split into F4MoO (with O from the slab, bonded to the surface's O and Ti) and 2 × F (bonded to the surface's Ti). Within the adsorbate 2 Mo–F bonds opened. Within the slab 4 Ti–O bonds opened.", "structure_from": "r²SCAN+rVV10 in our DFT code relaxed it, after a search with a learned potential. That search was for the whole adsorbate and met this product on the way, so other products may lie lower, and the barrier to it wasn't calculated. In that functional it lies at -2.45 eV from the clean slab and the free adsorbate.", "series": ["Core levels of the products of the adsorption of compounds of Mo on bare rutile TiO₂(110), changing the ligands", "Core levels of the products of the adsorption of MoF6 on the bare (110) faces of rutile oxides, changing the metal", "Core levels of the products of the adsorption of MoF6 on rutile TiO₂(110), changing how the surface is ended"], "slab": "The slab was cut from the bulk crystal, with 3 trilayers, of which the lowest is held. Its back has split water, which stands in for the crystal below. Here its cell has 78 O, 12 H, 36 Ti, Mo and 6 F in all, on 1.15 nm², which makes 0.87 of the added species per nm². Binding on this face swings with the number of layers. On the bare slab, split water is bound about 0.1 eV (8%) more strongly than the mean for six and seven layers, and NH₃ within 2% of it. The slab's highest filled level lies in its lower half, about 0.3 eV inside the upper half's gap.", "definition": "A binding energy is the energy that takes one electron out of that atom's core shell, with the other electrons relaxed and the nuclei held, as in the main line of an X-ray photoelectron spectrum (XPS). It counts from the clean face's vacuum level, with the substrate's own lines held where they are on the clean face, as spectra are aligned in practice. A measured spectrum counts from the sample's Fermi level, and so lies several eV lower, so it's the distances between the lines here, the substrate's included, that compare with one. A shift is this line less the other, so that a positive one is a higher binding energy. Its initial-state part is the change in the depth of the shell's Kohn–Sham level without a hole, and its final-state part is the rest, which is negative where the hole is better screened. Satellites, multiplets and vibrations are left out.", "method": "Plane-wave PAW DFT in VASP 6.6.1, in r²SCAN, HSE06 and PBEsol, all on that one structure, with a cutoff of 450 eV, real-space projectors, Gaussian smearing of 0.05 eV, a shifted 2×2 mesh, and the Coulomb kernel cut off across the vacuum. The PAW files are O, H, Ti_sv, Mo_sv and F. Each energy is the difference of two self-consistent total energies, with and without the hole (ΔSCF). The hole is spherical and has no spin, and the rest of the core is frozen. The runs have no spin. The electron leaves the slab. Our own classical correction turns the thin slab, with a hole in every cell, into a thick solid with one hole. It treats the hole as a charge in a layered dielectric (after Komsa and Pasquarello, Phys. Rev. Lett. 110, 095505, 2013), whose permittivity is the slab's own answer to a field in r²SCAN. With a hole the bands' fillings are held, with few or no empty bands, so VASP's warnings of too few bands and of their order are expected. The energy is minimised until a step gains under 3 meV, or for at most 16 steps (twice, if those still gain over 30), in PBEsol from the ground state's orbitals, and then in each other functional from the last one's. That aims at the state which grows out of the ground state, though where the hole pulls an empty level down, electrons can drift into it. HSE06 took one point of that mesh, plus r²SCAN's change from there to the whole mesh. Charges are Bader's, from critic2, and count the hole's own. They're only a rough guide to a shift, since a hole makes its atom's basin swell, and the border between two atoms of one element moves easily. So a species' gain of Bader electrons overstates what the hole draws from the slab, most of all where its atom is bonded to the surface. A bond here is a distance within about 0.4 Å of the sum of two covalent radii.", "scale": "", "known_errors": "Our lab check was on OH, water and small molecules on oxides, half of them on TiO₂. r²SCAN missed 14 measured shifts between two lines of one element in one sample by 0.30 eV on average, or 11% of their mean size (HSE06 by 0.31 eV and PBEsol by 0.29 eV), and by 1.1 at most, and had the right sign in 14 of the 14 of 0.2 eV or more. It missed 4 distances between lines of unlike elements by 0.34 eV on average, or 0.16% (HSE06 by 0.26 eV and PBEsol by 0.53 eV), and by 0.5 at most. That met our own marks. It had no case like this one, with such a species on this sort of substrate, so these values' errors may be larger. A transition metal's own line in a compound is less sure: r²SCAN missed 6 measured shifts of Ti, Cr, Fe and Co between gases by 0.45 eV on average, or 18% (HSE06 by 0.30 eV). The scale of Mo and Ti is set in a metallic crystal, and carries over to other materials less well. On such scales r²SCAN's binding energies of gases were off from measurements by -0.1 to +0.1 eV for Sn, -1.2 to -0.3 eV for Ti, -1.1 to -0.3 eV for Cr, +0.3 to +0.4 eV for Fe and +0.2 to +0.9 eV for Co (at most 0.3%), and no other element was tested. A distance between such a line and another element's has that error too, and shifts between like compounds should be surer. On the molecules by which we chose the PAW files, r²SCAN's shifts differed on average from those of all-electron PySCF, whose whole core relaxes, by 0.17 eV for Mo (3%; 4 molecules; 0.04 eV in the final-state part alone), 0.03 eV for F (3%; 8 molecules; 0.01 eV in the final-state part alone), 0.09 eV for Ti (3%; 3 molecules; 0.10 eV in the final-state part alone) and 0.03 eV for O (2%; 8 molecules; 0.05 eV in the final-state part alone). In tests on a few insulators and semiconductors, a line moved by 0.03 eV on average and 0.16 at most with the holes twice as far apart, at the same coverage (21 holes, in PBEsol); by 0.03 eV on average and 0.10 at most with a thicker slab (9 holes, in PBEsol); by 0.01 eV on average and 0.08 at most with a finer k-mesh (15 holes, in PBEsol); by 0.03 eV on average and 0.13 at most with a cutoff of 600 eV and exact projectors (9 holes, in r²SCAN). Between our thin slabs of one compound, the distance of the substrate's own lines from each other varies by up to about 0.4 eV (0.7 in SrTiO₃). No shift of a surface species from a free molecule was checked against measurements, and such a one also has the error of the face's vacuum level. The lines are for this coverage, and include the field of the species in the other cells. In three PBEsol tests outside metals, a quarter of the coverage moved a line by 0.14 to 0.37 eV, or 14 to 27% of the species' change to the vacuum level. A line also depends on its structure: bonds 0.02 Å shorter moved one molecule's Hf 4f by 0.22 eV.", "substrate": {"about": "Its own lines are of a hole on one atom near the clean slab's middle, which is only 4 Å under its outermost atoms, moved by their initial-state shifts to the mean of that element's atoms there.", "binding_energy_eV": {"Ti 2p3/2": {"r²SCAN": 463.75, "HSE06": 464.07, "PBEsol": 463.3}, "O 1s": {"r²SCAN": 536.06, "HSE06": 536.14, "PBEsol": 536.12}}, "standard_deviation_of_those_atoms'_levels_in_r²SCAN_eV": {"Ti": 0.2, "O": 0.26}, "electronic_permittivity_in_the_slab's_middle_in_r²SCAN": 6.1, "change_of_the_vacuum_level_from_the_clean_face's_in_r²SCAN_eV": 0.69}, "lines": [{"line": "Mo 3d5/2", "atom": "Mo1", "which_is": "Mo in F4Mo, bonded to 4 F, and to 2 O of the surface", "atoms_like_it_with_itself": 1, "bond_lengths_ang": {"F": [1.82, 1.85, 1.91, 2.26], "surface O": [1.67, 1.92]}, "height_over_the_clean_face's_outermost_heavy_atom_ang": 2.2, "doubt": "Its energy was slow to settle, probably as electrons drifted into a level that the hole pulls down. So every functional's value may include some or all of that transfer, and a measured line may be split, or lie higher. The functionals differ by over 1 eV, which is far more than usual.", "binding_energy_eV": {"r²SCAN": 239.01, "HSE06": 239.96, "PBEsol": 238.42}, "shifts": [{"from": "free MoF6's Mo bonded to 6 F", "eV": {"r²SCAN": -4.67, "HSE06": -4.87, "PBEsol": -4.49}, "initial-state_part_in_r²SCAN_eV": -2.79, "final-state_part_in_r²SCAN_eV": -1.88}], "in_r²SCAN": {"bader_charge_without_and_with_the_hole_e": [2.96, 2.7], "species'_gain_of_bader_electrons_with_the_hole": 0.79, "correction_for_the_hole's_images_already_included_eV": 3.03}}, {"line": "F 1s", "atom": "F2", "which_is": "F, bonded to 3 Ti of the surface", "atoms_like_it_with_itself": 1, "bond_lengths_ang": {"surface Ti": [2.06, 2.13, 2.13]}, "height_over_the_clean_face's_outermost_heavy_atom_ang": -1.3, "binding_energy_eV": {"r²SCAN": 691.41, "HSE06": 691.48, "PBEsol": 691.22}, "shifts": [{"from": "free MoF6's F bonded to Mo", "eV": {"r²SCAN": -1.73, "HSE06": -1.73, "PBEsol": -1.88}, "initial-state_part_in_r²SCAN_eV": -0.41, "final-state_part_in_r²SCAN_eV": -1.32}], "in_r²SCAN": {"bader_charge_without_and_with_the_hole_e": [-0.77, -0.04], "species'_gain_of_bader_electrons_with_the_hole": 0.16, "correction_for_the_hole's_images_already_included_eV": 2.6}}, {"line": "F 1s", "atom": "F3", "which_is": "F, bonded to 2 Ti of the surface", "atoms_like_it_with_itself": 1, "bond_lengths_ang": {"surface Ti": [1.98, 1.98]}, "height_over_the_clean_face's_outermost_heavy_atom_ang": -0.1, "binding_energy_eV": {"r²SCAN": 690.51, "HSE06": 690.58, "PBEsol": 690.4}, "shifts": [{"from": "free MoF6's F bonded to Mo", "eV": {"r²SCAN": -2.63, "HSE06": -2.63, "PBEsol": -2.69}, "initial-state_part_in_r²SCAN_eV": -1.21, "final-state_part_in_r²SCAN_eV": -1.42}], "in_r²SCAN": {"bader_charge_without_and_with_the_hole_e": [-0.7, 0.0], "species'_gain_of_bader_electrons_with_the_hole": 0.2, "correction_for_the_hole's_images_already_included_eV": 2.67}}, {"line": "F 1s", "atom": "F4", "which_is": "F in F4Mo, bonded to Mo, and to Ti of the surface", "atoms_like_it_with_itself": 1, "bond_lengths_ang": {"Mo": [2.26], "surface Ti": [1.87]}, "height_over_the_clean_face's_outermost_heavy_atom_ang": 0.6, "binding_energy_eV": {"r²SCAN": 690.43, "HSE06": 690.46, "PBEsol": 690.34}, "shifts": [{"from": "free MoF6's F bonded to Mo", "eV": {"r²SCAN": -2.71, "HSE06": -2.75, "PBEsol": -2.75}, "initial-state_part_in_r²SCAN_eV": -1.3, "final-state_part_in_r²SCAN_eV": -1.41}], "in_r²SCAN": {"bader_charge_without_and_with_the_hole_e": [-0.69, 0.0], "species'_gain_of_bader_electrons_with_the_hole": 0.28, "correction_for_the_hole's_images_already_included_eV": 2.83}}, {"line": "F 1s", "atom": "F5", "which_is": "F in F4Mo, bonded to Mo", "atoms_like_it_with_itself": 1, "bond_lengths_ang": {"Mo": [1.91]}, "height_over_the_clean_face's_outermost_heavy_atom_ang": 1.8, "binding_energy_eV": {"r²SCAN": 688.96, "HSE06": 688.94, "PBEsol": 689.0}, "shifts": [{"from": "free MoF6's F bonded to Mo", "eV": {"r²SCAN": -4.18, "HSE06": -4.27, "PBEsol": -4.1}, "initial-state_part_in_r²SCAN_eV": -2.79, "final-state_part_in_r²SCAN_eV": -1.39}], "in_r²SCAN": {"bader_charge_without_and_with_the_hole_e": [-0.63, 0.03], "species'_gain_of_bader_electrons_with_the_hole": 0.36, "correction_for_the_hole's_images_already_included_eV": 3.08}}, {"line": "F 1s", "atom": "F6", "which_is": "F in F4Mo, bonded to Mo", "atoms_like_it_with_itself": 2, "bond_lengths_ang": {"Mo": [1.85]}, "height_over_the_clean_face's_outermost_heavy_atom_ang": 3.4, "binding_energy_eV": {"r²SCAN": 690.09, "HSE06": 690.11, "PBEsol": 690.09}, "shifts": [{"from": "free MoF6's F bonded to Mo", "eV": {"r²SCAN": -3.05, "HSE06": -3.1, "PBEsol": -3.0}, "initial-state_part_in_r²SCAN_eV": -1.69, "final-state_part_in_r²SCAN_eV": -1.36}], "in_r²SCAN": {"bader_charge_without_and_with_the_hole_e": [-0.57, 0.06], "species'_gain_of_bader_electrons_with_the_hole": 0.41, "range_of_the_like_atoms'_initial-state_shifts_from_this_one_eV": [0.0, 0.88], "correction_for_the_hole's_images_already_included_eV": 3.26}}, {"line": "Ti 2p3/2", "atom": "Ti7", "which_is": "surface Ti bonded to 4 O, and to 2 F of the species", "atoms_like_it_with_itself": 1, "bond_lengths_ang": {"O": [1.78, 1.88, 1.91, 2.08], "species F": [1.98, 2.06]}, "height_over_the_clean_face's_outermost_heavy_atom_ang": -1.2, "binding_energy_eV": {"r²SCAN": 463.72, "HSE06": 464.03, "PBEsol": 463.26}, "shifts": [{"from": "the substrate's own line", "eV": {"r²SCAN": -0.03, "HSE06": -0.04, "PBEsol": -0.04}, "initial-state_part_in_r²SCAN_eV": -0.28, "final-state_part_in_r²SCAN_eV": 0.25}], "in_r²SCAN": {"bader_charge_without_and_with_the_hole_e": [2.32, 2.13], "correction_for_the_hole's_images_already_included_eV": 2.55}}, {"line": "Ti 2p3/2", "atom": "Ti8", "which_is": "surface Ti bonded to 4 O, and to 2 F of the species", "atoms_like_it_with_itself": 1, "bond_lengths_ang": {"O": [1.82, 1.91, 1.95, 2.0], "species F": [1.87, 2.13]}, "height_over_the_clean_face's_outermost_heavy_atom_ang": -1.2, "doubt": "Its energy was slow to settle, probably as electrons drifted into a level that the hole pulls down. So every functional's value may include some or all of that transfer, and a measured line may be split, or lie higher. ", "binding_energy_eV": {"r²SCAN": 464.24, "HSE06": 464.64, "PBEsol": 463.76}, "shifts": [{"from": "the substrate's own line", "eV": {"r²SCAN": 0.5, "HSE06": 0.57, "PBEsol": 0.46}, "initial-state_part_in_r²SCAN_eV": 0.34, "final-state_part_in_r²SCAN_eV": 0.16}], "in_r²SCAN": {"bader_charge_without_and_with_the_hole_e": [2.36, 2.15], "correction_for_the_hole's_images_already_included_eV": 2.6}}, {"line": "O 1s", "atom": "O9", "which_is": "surface O bonded to Ti, and to Mo of the species", "atoms_like_it_with_itself": 1, "bond_lengths_ang": {"Ti": [1.77], "species Mo": [1.92]}, "height_over_the_clean_face's_outermost_heavy_atom_ang": 0.7, "binding_energy_eV": {"r²SCAN": 536.09, "HSE06": 536.13, "PBEsol": 536.18}, "shifts": [{"from": "the substrate's own line", "eV": {"r²SCAN": 0.03, "HSE06": -0.01, "PBEsol": 0.06}, "initial-state_part_in_r²SCAN_eV": -0.16, "final-state_part_in_r²SCAN_eV": 0.19}], "in_r²SCAN": {"bader_charge_without_and_with_the_hole_e": [-1.0, -0.67], "correction_for_the_hole's_images_already_included_eV": 2.89}}, {"line": "Ti 2p3/2", "atom": "Ti10", "which_is": "surface Ti bonded to 5 O, and to F of the species", "atoms_like_it_with_itself": 2, "bond_lengths_ang": {"O": [1.78, 1.89, 2.0, 2.02, 2.1], "species F": [1.98]}, "height_over_the_clean_face's_outermost_heavy_atom_ang": -1.2, "binding_energy_eV": {"r²SCAN": 463.69, "HSE06": 464.0, "PBEsol": 463.24}, "shifts": [{"from": "the substrate's own line", "eV": {"r²SCAN": -0.05, "HSE06": -0.07, "PBEsol": -0.05}, "initial-state_part_in_r²SCAN_eV": -0.3, "final-state_part_in_r²SCAN_eV": 0.25}], "in_r²SCAN": {"bader_charge_without_and_with_the_hole_e": [2.32, 2.13], "range_of_the_like_atoms'_initial-state_shifts_from_this_one_eV": [0.0, 0.21], "correction_for_the_hole's_images_already_included_eV": 2.57}}, {"line": "O 1s", "atom": "O11", "which_is": "surface O bonded to Mo of the species", "atoms_like_it_with_itself": 1, "bond_lengths_ang": {"species Mo": [1.67]}, "height_over_the_clean_face's_outermost_heavy_atom_ang": 2.1, "binding_energy_eV": {"r²SCAN": 536.47, "HSE06": 536.65, "PBEsol": 536.49}, "shifts": [{"from": "the substrate's own line", "eV": {"r²SCAN": 0.41, "HSE06": 0.51, "PBEsol": 0.37}, "initial-state_part_in_r²SCAN_eV": -0.08, "final-state_part_in_r²SCAN_eV": 0.49}], "in_r²SCAN": {"bader_charge_without_and_with_the_hole_e": [-0.71, -0.47], "correction_for_the_hole's_images_already_included_eV": 3.1}}], "agreement_of_the_functionals": {"shifts_whose_sign_they_agree_on": 8, "shifts_whose_sign_they_disagree_on": 0, "other_shifts_within_0.1_eV_of_zero_in_one_or_more": 3, "their_mean_span": "0.11 eV, or 6% of the shifts' mean size"}, "clean_face's_top_atoms'_binding_energies_in_r²SCAN_eV": ["O bonded to 2 Ti, 0.0 Å deep: 535.33", "Ti bonded to 6 O, 1.1 Å deep: 463.20", "O bonded to 3 Ti, 1.1 Å deep: 536.12", "Ti bonded to 5 O, 1.4 Å deep: 463.79", "O bonded to 3 Ti, 2.6 Å deep: 535.43"], "structure": {"about": "In Å, with z along the outward normal. The atoms with lines are numbered, and the rest of the species and the slab's nearest atoms follow.", "cell_ang": [[10.972, 0.0, 0.0], [3.312, 10.46, 0.0], [0.0, 0.0, 24.0]], "atoms": ["Mo1 0.00 0.00 0.00", "F2 0.48 -1.01 -3.58", "F3 0.41 -3.38 -2.33", "F4 -1.30 -0.89 -1.62", "F5 -1.31 1.32 -0.41", "F6 -1.32 -0.63 1.13", "Ti7 1.80 -2.59 -3.49", "Ti8 -1.63 -0.79 -3.45", "O9 0.87 0.76 -1.53", "Ti10 -0.86 -4.38 -3.48", "O11 0.74 -1.49 -0.19", "F 1.01 0.85 1.25", "Ti 0.93 1.04 -3.28", "O -1.94 -5.15 -2.29", "O 2.76 -1.66 -2.32", "O -3.46 -0.73 -3.42", "O 2.84 -1.76 -4.82", "O -1.92 -5.18 -4.81", "O 2.82 -4.20 -3.34", "O -1.01 1.01 -3.51", "O -1.98 -2.71 -3.47", "O -1.50 -0.84 -5.45", "O 0.46 -5.90 -3.38", "O 0.47 -3.46 -4.83", "O 0.92 0.93 -5.46", "O 2.87 0.84 -3.46", "O -3.40 1.77 -2.27", "O 1.42 2.84 -3.38", "Ti -3.18 -6.07 -3.33", "Ti 4.04 -0.79 -3.34", "O -4.31 -6.95 -2.27", "Ti -3.88 -2.60 -3.73", "O 0.88 -1.54 -6.76", "Ti -0.27 0.06 -6.63", "Ti -2.20 2.62 -3.33", "O -5.79 -2.47 -3.37"]}, "run_times": ["the ground state of a slab in VASP, in PBEsol and then r²SCAN, with its answer to a field (133 atoms): 1,115 s on 16 vCPUs (Intel Xeon).", "the ground state of a slab in VASP, in PBEsol and then r²SCAN and then HSE06 (133 atoms): 5,215 s on 16 vCPUs (AMD EPYC).", "a core hole of a slab in VASP, in PBEsol and then r²SCAN, 11 runs (133 atoms): 648 to 1,134 s each on 16 vCPUs (AMD EPYC, Intel Xeon).", "a core hole of a slab in VASP, in PBEsol and then r²SCAN and then HSE06, 11 runs (133 atoms): 1,945 to 3,771 s each on 16 vCPUs (AMD EPYC, Intel Xeon)."]}